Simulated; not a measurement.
{"formula": "CsLi2TeCl", "space_group": "I4mm", "property": "band gap", "method": {"name": "HSE06, without phonons or spin–orbit coupling, but for the values that name the coupling", "program": "dft", "known_error": "In our tests on 150 semiconductors to which it gave 1 to 4 eV, HSE06 missed the measured gap by 0.3 eV on average, and was up to about 1 eV too narrow in ionic ones."}, "notes": ["HSE06's band edges were sought on its k-mesh, at points where the ground state's bands lie at or near their edges, and where its own levels pointed to a narrower gap. So a place that symmetry doesn't fix is usually taken from those bands, and is only rough.", "The change that spin–orbit coupling makes to the gap is from HSE06 made self-consistent with it.", "In our tests on 16 gaps under 4 eV, HSE06 with the coupling was 0.2 eV narrower than measured on average, and it can be 1 eV narrower in an ionic crystal.", "Coordinates of k are in the reciprocal axes of the conventional cell."], "values": {"band_gap_eV": 3.47, "gap_type": "indirect", "valence_top_at": "near k = (0.43, 0, 0.92)", "conduction_bottom_at": "Γ", "least_direct_gap_eV": 3.59, "least_direct_gap_at": "Γ", "band_gap_with_spin_orbit_eV": 3.34, "gap_type_with_spin_orbit": "direct, or nearly so", "least_direct_gap_with_spin_orbit_eV": 3.34}, "structure": {"cell": {"a": 4.517, "c": 13.958}, "sites": [["Cs", "2a", 0, 0, 0], ["Li", "4b", 0, 0.5, 0.2549], ["Te", "2a", 0, 0, 0.6533], ["Cl", "2a", 0, 0, 0.3465]], "relaxed_in": "r²SCAN+rVV10", "starting_structure": "a calculated one from the Alexandria database"}, "ground_state": {"method": "r²SCAN+rVV10", "program": "dft", "energy_above_hull_meV_per_atom": 50, "band_gap_eV": 3.09, "band_gap_with_spin_orbit_eV": 2.98, "magnetic_order": "none"}, "run_times": {"this_property": ["HSE06 single point with band energies, 2 runs (5 atoms, 32 k-points): 7 s (bands at 1 k-point) and 9 s (bands at 2 k-points) on 16 vCPUs (Intel Xeon).", "HSE06+SOC single point with band energies (5 atoms, 32 k-points, bands at 1 k-point): 32 s on 16 vCPUs (Intel Xeon).", "Together these used 13 vCPU-minutes."]}}